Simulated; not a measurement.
{"formula": "AgNO3", "space_group": "R3c", "property": "Seebeck coefficient against doping and temperature", "of": {"carriers": "electrons"}, "method": {"name": "Boltzmann equation at a constant relaxation time, on HSE06's bands with spin–orbit coupling, as our own script fitted them to its levels and r²SCAN's", "program": "The DFT code and BoltzTraP2 26.3.1"}, "notes": ["BoltzTraP2 interpolated the bands from 123 k-points that symmetry leaves distinct, and misses further points near the edges by about 1 meV.", "Each mass is that of one parabolic band with as many electrons and the same conductivity or Seebeck coefficient.", "The values without an axis are for grains of all orientations side by side.", "While one sign of carrier conducts, the coefficient depends on how the relaxation time changes with energy, and not on its length. The second set of values has scattering in proportion to the density of states, which in doped crystals missed measurements by more, nearly always falling short, and sometimes had the wrong sign.", "The highest power factor is sought among the dopings of 10¹⁷ to 10²¹ per cm³ that give the coefficient the carriers' own sign, and leave the Fermi level within 0.5 eV of the gap.", "Doping only moves the Fermi level in the static crystal's bands, which is crude at 10²¹ per cm³. Phonon drag and polarons are left out, and whether the crystal can be so doped or so heated isn't calculated.", "The remaining notes are on the crystal's structure and ground state.", "r²SCAN puts Cu's and Ag's filled d levels too high, so such a compound's gap is typically 0.8 to 1.5 eV too narrow, and can close."], "caution": "Some of these results are doubtful; see the notes after them.", "values": {"net_doping_per_cm3": [1e+18, 1e+19, 1e+20, 1e+21], "seebeck_coefficient_microvolt_per_K": {"300 K": [-570, -372, -184, -53], "600 K": [-659, -461, -266, -99], "900 K": [-710, -512, -316, -136]}, "seebeck_coefficient_with_scattering_by_density_of_states_microvolt_per_K": {"300 K": [-521, -324, -144, -35], "600 K": [-612, -414, -223, -69], "900 K": [-664, -466, -271, -98]}, "seebeck_coefficient_by_axis_microvolt_per_K": {"a": {"300 K": [-570, -372, -184, -54], "600 K": [-659, -461, -266, -99], "900 K": [-710, -512, -315, -134]}, "c": {"300 K": [-570, -372, -185, -48], "600 K": [-659, -461, -266, -102], "900 K": [-715, -517, -321, -147]}}, "conductivity_over_relaxation_time_1e18_per_ohm_m_s": {"300 K": [0.02, 0.2, 2.0, 19], "600 K": [0.02, 0.2, 1.9, 19], "900 K": [0.019, 0.19, 1.9, 18]}, "conductivity_over_relaxation_time_by_axis_1e18_per_ohm_m_s": {"a": {"300 K": [0.028, 0.28, 2.8, 26], "600 K": [0.027, 0.27, 2.7, 26], "900 K": [0.026, 0.26, 2.6, 25]}, "c": {"300 K": [0.0047, 0.047, 0.47, 4.4], "600 K": [0.0046, 0.046, 0.46, 4.3], "900 K": [0.0045, 0.045, 0.45, 4.4]}}, "fermi_level_above_the_conduction_band_bottom_eV": {"300 K": [-0.11, -0.04, 0.03, 0.19], "600 K": [-0.27, -0.15, -0.02, 0.18], "900 K": [-0.45, -0.27, -0.08, 0.16]}, "conductivity_mass_in_electron_masses": {"300 K": [1.4, 1.4, 1.4, 1.5], "600 K": [1.4, 1.4, 1.4, 1.5], "900 K": [1.5, 1.5, 1.5, 1.5]}, "seebeck_mass_in_electron_masses": {"300 K": [1.8, 1.8, 1.8, 1.8], "600 K": [1.8, 1.8, 1.8, 1.8], "900 K": [1.8, 1.8, 1.8, 1.8]}, "highest_power_factor_over_relaxation_time_1e10_W_per_m_K2_s": {"300 K": 7.3, "600 K": 20, "900 K": 34}, "doping_at_that_power_factor_per_cm3": {"300 K": 2e+20, "600 K": 5e+20, "900 K": 9e+20}, "seebeck_coefficient_at_that_power_factor_microvolt_per_K": {"300 K": -131, "600 K": -140, "900 K": -146}, "gap_of_these_bands_eV": 3.51}, "structure": {"cell": {"a": 5.155, "c": 16.388}, "sites": [["Ag", "6a", 0, 0, 0], ["N", "6a", 0, 0, 0.2246], ["O", "18b", 0.1263, 0.3981, 0.3907]], "relaxed_in": "r²SCAN", "starting_structure": "a calculated one from the Materials Project"}, "ground_state": {"method": "r²SCAN", "program": "dft", "energy_above_hull_meV_per_atom": 0, "magnetic_order": "none"}, "notes_on_the_results": {"notes": ["The bands are r²SCAN's, corrected by a fit to HSE06's own levels at 49 k-points. Near the edges the fit misses a point that is left out of it by about 2 meV, on average.", "The bands have a gap of 3.51 eV, against a gap of 2.16 eV in r²SCAN with spin–orbit coupling.", "Within 0.3 eV of their bottom, the conduction bands have minima at Γ (one valley) and at the zone-boundary point k = (0, 0, 1.5) (one valley, with one spin, 0.20 eV higher). Here k is in the reciprocal axes of the conventional cell. Valleys with a barrier of under 15 meV between them count as one. Where the coupling parts the spins, a valley that is named for a point may lie beside it."], "on_the_method": {"known_error": "In our only tests with gaps over 1 eV in r²SCAN, on three oxides and TiCoSb, whose gaps reach 2.2 eV, it fell short of all 14 measured coefficients, typically by a third."}}, "run_times": {"this_property": ["r²SCAN+SOC single point with band energies, 2 runs (10 atoms, 108 k-points): 21 s (bands at 113 k-points) and 22 s (bands at 40 k-points) on 16 vCPUs.", "r²SCAN+SOC single point with band energies, 2 runs (10 atoms, 108 k-points): 22 s (bands at 7 k-points) and 25 s (bands at 10 k-points) on 4 vCPUs (AMD EPYC).", "Gaussian-process model of a hybrid's correction to the bands, 3 runs: 1 to 2 s each on 4 vCPUs (Intel Xeon), summing to 5 s.", "HSE06+SOC single point with band energies, 2 runs (10 atoms, 36 k-points, light settings): 2.0 min (bands at 19 k-points) and 2.6 min (bands at 23 k-points) on 16 vCPUs (AMD EPYC).", "BoltzTraP2, band interpolation and Boltzmann transport (10 atoms, 16 bands, 123 irreducible k-points): 10 s on 4 vCPUs (Intel Xeon).", "BoltzTraP2, band interpolation and search for valleys (10 atoms, 16 bands, 123 irreducible k-points): 3 s on 4 vCPUs (Intel Xeon).", "Together these used 89 vCPU-minutes."]}}